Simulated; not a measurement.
{"series": "Wet etching of Ti(OH)F₂–OTi(OH)₃, with 3 further water molecules", "what_changes": "the etchant", "about": "These values are gathered from the members' own records, and the series may have further members that aren't given here. A pair of members is compared in the methods that have both. The methods disagree on it if two put it in opposite orders, each by more than any stated margin, and it's otherwise too close to tell if one is within that margin. Signs are counted likewise. A percentage is null where the mean size is within the margin. Agreement between methods doesn't show that they're right.", "quantities": [{"quantity": "the free-energy barrier at 25 °C, in kJ/mol, as the largest rise from the separate reactants, their complex or an intermediate", "methods_and_checks": ["Each cluster is a free molecule, whose name gives the bond that breaks after a dash, or as atoms 1 and 2 of its SMILES, and one step's rate isn't a film's etch rate. The functionals' values are def2-TZVPD single points by PySCF 2.15.1, in SMD water unless another continuum is named, on B3LYP-D4's structures, which a learned potential proposed, and with B3LYP-D4's vibrations. Any CCSD(T) is Psi4 1.11's DLPNO, with MP2's correction to the basis limit and ωB97M-V's solvation. The separate reactants are the cluster alone, and the etchant with its waters, each at 1 mol/L but for water, which is pure. Every method's barrier is along the path whose top is the lowest found by ωB97M-V, though it may start from a minimum beside that path, and every method's highest free energy is on that same path, which needn't be the lowest by the other methods. These calculations missed their check against measurements. ωB97M-V's barriers are 13 kJ/mol (17%) off on average for molecules in water, and order 49 of 53 clearly different pairs rightly, but its differences are about as far off as the measured ones are large. Against films' etch rates it's 27 kJ/mol (30%) off for Si, Ge and their compounds, and 44 (54%) too low for metals' oxides. It orders only 24 of 35 clear pairs of films rightly, and wrongly makes nitride faster than silica in dilute HF, and Ge slower than Si in H₂O₂.", "A metal starts with at most four neighbours here, fewer than it has in many solids, and so may react far more easily than its film. Its levels include its uptake of water, which is taken to be fast, so they aren't like for like with a nonmetal's. It can take up only the case's own few waters, which it shares with any second metal, so it may still have too few.", {"for": ["OH⁻", "H₃O⁺ (hydrolysis)"], "about": "Water's own path also runs in such a bath, so a barrier above water's doesn't mean that this etchant slows the step."}, {"for": ["HF with H₃O⁺", "HCl"], "about": "The etchant's parts start together, and the cost of bringing them together from a dilute bath is left out."}], "members": [{"member": "water", "note": "Hydrolysis.", "ωB97M-V": 41.0, "PBE0-D3(BJ)": 31.2, "LC-ωPBE-D3(BJ)": 31.4}, {"member": "OH⁻", "note": "Hydrolysis.", "ωB97M-V": 37.3, "PBE0-D3(BJ)": 45.2, "LC-ωPBE-D3(BJ)": 36.4}, {"member": "H₃O⁺ (hydrolysis)", "note": "Hydrolysis.", "ωB97M-V": 47.0, "PBE0-D3(BJ)": 43.9, "LC-ωPBE-D3(BJ)": 43.3}, {"member": "HF", "note": "Binding first. Its record lists a doubt.", "ωB97M-V": 59.4, "LC-ωPBE-D3(BJ)": 50.1}, {"member": "F⁻", "note": "Binding first.", "ωB97M-V": 41.2, "PBE0-D3(BJ)": 30.6, "LC-ωPBE-D3(BJ)": 37.7}, {"member": "HF₂⁻", "note": "Binding first.", "ωB97M-V": 65.3, "PBE0-D3(BJ)": 58.2, "LC-ωPBE-D3(BJ)": 59.6}, {"member": "HF with H₃O⁺", "note": "Binding first. Its zero leaves out the coming together of HF and H₃O⁺ from a dilute bath, whose free energy is +21 kJ/mol by ωB97M-V at 1 mol/L, from three waters round each.", "ωB97M-V": 57.1, "PBE0-D3(BJ)": 53.6, "LC-ωPBE-D3(BJ)": 55.1}, {"member": "H₃PO₄", "note": "Binding first.", "ωB97M-V": 55.5, "PBE0-D3(BJ)": 52.2, "LC-ωPBE-D3(BJ)": 56.1}, {"member": "HCl", "note": "Binding first. Its zero leaves out the coming together of Cl⁻ and H₃O⁺ from a dilute bath, whose free energy is +22 kJ/mol by ωB97M-V at 1 mol/L, from three waters round each. Its record lists a doubt.", "ωB97M-V": 46.7, "PBE0-D3(BJ)": 52.5}, {"member": "H₂O₂, keeping its O–O bond", "note": "Binding first.", "ωB97M-V": 38.3, "PBE0-D3(BJ)": 44.6, "LC-ωPBE-D3(BJ)": 37.2}]}, {"quantity": "the path's highest free energy above the separate reactants at 25 °C, in kJ/mol", "methods_and_checks": ["Each cluster is a free molecule, whose name gives the bond that breaks after a dash, or as atoms 1 and 2 of its SMILES, and one step's rate isn't a film's etch rate. The functionals' values are def2-TZVPD single points by PySCF 2.15.1, in SMD water unless another continuum is named, on B3LYP-D4's structures, which a learned potential proposed, and with B3LYP-D4's vibrations. Any CCSD(T) is Psi4 1.11's DLPNO, with MP2's correction to the basis limit and ωB97M-V's solvation. The separate reactants are the cluster alone, and the etchant with its waters, each at 1 mol/L but for water, which is pure. Every method's barrier is along the path whose top is the lowest found by ωB97M-V, though it may start from a minimum beside that path, and every method's highest free energy is on that same path, which needn't be the lowest by the other methods. These calculations missed their check against measurements. ωB97M-V's barriers are 13 kJ/mol (17%) off on average for molecules in water, and order 49 of 53 clearly different pairs rightly, but its differences are about as far off as the measured ones are large. Against films' etch rates it's 27 kJ/mol (30%) off for Si, Ge and their compounds, and 44 (54%) too low for metals' oxides. It orders only 24 of 35 clear pairs of films rightly, and wrongly makes nitride faster than silica in dilute HF, and Ge slower than Si in H₂O₂.", "A metal starts with at most four neighbours here, fewer than it has in many solids, and so may react far more easily than its film. Its levels include its uptake of water, which is taken to be fast, so they aren't like for like with a nonmetal's. It can take up only the case's own few waters, which it shares with any second metal, so it may still have too few.", {"for": ["OH⁻", "H₃O⁺ (hydrolysis)"], "about": "Water's own path also runs in such a bath, so a barrier above water's doesn't mean that this etchant slows the step."}, {"for": ["HF with H₃O⁺", "HCl"], "about": "The etchant's parts start together, and the cost of bringing them together from a dilute bath is left out."}], "members": [{"member": "water", "ωB97M-V": 12.8, "PBE0-D3(BJ)": 25.8, "LC-ωPBE-D3(BJ)": 15.6}, {"member": "OH⁻", "ωB97M-V": -37.3, "PBE0-D3(BJ)": -25.3, "LC-ωPBE-D3(BJ)": -32.9}, {"member": "H₃O⁺ (hydrolysis)", "ωB97M-V": 9.4, "PBE0-D3(BJ)": 31.9, "LC-ωPBE-D3(BJ)": 20.8}, {"member": "HF", "ωB97M-V": -6.9, "PBE0-D3(BJ)": 23.9, "LC-ωPBE-D3(BJ)": 2.0}, {"member": "F⁻", "ωB97M-V": 4.0, "PBE0-D3(BJ)": 12.9, "LC-ωPBE-D3(BJ)": 10.9}, {"member": "HF₂⁻", "ωB97M-V": -0.1, "PBE0-D3(BJ)": 15.4, "LC-ωPBE-D3(BJ)": 12.9}, {"member": "HF with H₃O⁺", "ωB97M-V": -29.7, "PBE0-D3(BJ)": -4.6, "LC-ωPBE-D3(BJ)": -15.5}, {"member": "H₃PO₄", "ωB97M-V": -8.6, "PBE0-D3(BJ)": 6.7, "LC-ωPBE-D3(BJ)": -0.9}, {"member": "HCl", "ωB97M-V": -4.7, "PBE0-D3(BJ)": 21.0}, {"member": "H₂O₂, keeping its O–O bond", "ωB97M-V": -3.2, "PBE0-D3(BJ)": 12.8, "LC-ωPBE-D3(BJ)": 6.4}]}, {"quantity": "the free energy of the whole reaction with the neutral reagent, between separate molecules with no explicit water at 25 °C, in kJ/mol", "methods_and_checks": ["Each cluster is a free molecule, whose name gives the bond that breaks after a dash, or as atoms 1 and 2 of its SMILES, and one step's rate isn't a film's etch rate. The functionals' values are def2-TZVPD single points by PySCF 2.15.1, in SMD water unless another continuum is named, on B3LYP-D4's structures, which a learned potential proposed, and with B3LYP-D4's vibrations. Any CCSD(T) is Psi4 1.11's DLPNO, with MP2's correction to the basis limit and ωB97M-V's solvation. The separate reactants are the cluster alone, and the etchant with its waters, each at 1 mol/L but for water, which is pure.", "Against eight measured equilibria, ωB97M-V's net reactions are 28 kJ/mol (109%) too favourable for the four in which HF replaces a borate's OH, and 6 (47%) off on average for the rest.", {"for": ["HF"], "about": "Against the NBS tables (Wagman et al., J. Phys. Chem. Ref. Data 11, Suppl. 2, 1982), ωB97M-V in SMD hydrates a lone HF 14 kJ/mol (43%) too weakly, and a water 4 kJ/mol (16%) too strongly, which by itself makes the side with HF too high."}], "members": [{"member": "water", "ωB97M-V": 10.7, "PBE0-D3(BJ)": 14.0, "r²SCAN-D4": 13.7, "LC-ωPBE-D3(BJ)": 11.8, "CCSD(T)": 20.6, "ωB97M-V in C-PCM": 7.4}, {"member": "HF", "ωB97M-V": -22.9, "PBE0-D3(BJ)": -19.0, "r²SCAN-D4": -23.1, "LC-ωPBE-D3(BJ)": -25.1, "ωB97M-V in C-PCM": -19.6}, {"member": "H₃PO₄", "ωB97M-V": 12.4, "PBE0-D3(BJ)": 12.8, "r²SCAN-D4": 14.8, "LC-ωPBE-D3(BJ)": 9.7, "CCSD(T)": 19.9, "ωB97M-V in C-PCM": 18.7}, {"member": "HCl", "ωB97M-V": -0.9, "PBE0-D3(BJ)": -2.9, "r²SCAN-D4": -2.7, "LC-ωPBE-D3(BJ)": 2.6, "CCSD(T)": 4.3, "ωB97M-V in C-PCM": 2.3}, {"member": "H₂O₂, keeping its O–O bond", "ωB97M-V": 10.4, "PBE0-D3(BJ)": 13.9, "r²SCAN-D4": 2.4, "LC-ωPBE-D3(BJ)": 14.5, "CCSD(T)": 14.2, "ωB97M-V in C-PCM": 6.5}]}]}